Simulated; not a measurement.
{"formula": "Cs4Pb3F10", "space_group": "I4/mmm", "property": "refractive index and optical absorption", "method": {"name": "r²SCAN with spin–orbit coupling, by independent particles, with the shift that would give HSE06's gap without the coupling, and without excitons, local fields or phonons", "program": "dft", "known_error": "In our tests it missed 15 measured gaps of compounds of Tl, Pb or Bi by 0.4 eV on average, mostly too low, and eight refractive indices were 4% too high."}, "notes": ["Each transition is smeared by 0.1 eV, which limits how well an onset is placed.", "In our tests on five halides of Tl or Pb, HSE06's gap with the coupling was 0.4 to 1.0 eV narrower than the measured one.", "The remaining notes are on the crystal's structure and ground state.", "Without spin–orbit coupling, the gap in r²SCAN of a halide of Tl or Pb is typically about 10% too narrow.", "With spin–orbit coupling a gap in r²SCAN is usually too narrow, so it needn't be nearer the real one than the gap without."], "structure": {"cell": {"a": 4.832, "c": 34.177}, "sites": [["Cs", "4e", 0, 0, 0.296], ["Cs", "4e", 0, 0, 0.4302], ["Pb", "2a", 0, 0, 0], ["Pb", "4e", 0, 0, 0.1423], ["F", "4c", 0, 0.5, 0], ["F", "4e", 0, 0, 0.0707], ["F", "4e", 0, 0, 0.2124], ["F", "8g", 0, 0.5, 0.1412]], "relaxed_in": "r²SCAN", "starting_structure": "a calculated one from the Alexandria database"}, "values": {"refractive_index_at_long_wavelengths": 1.69, "electronic_permittivity": 2.86, "refractive_index_at_589_nm": 1.74, "refractive_index_at_589_nm_by_polarisation": {"across c": 1.74, "along c": 1.73}, "birefringence_at_long_wavelengths": 0.007, "birefringence_at_589_nm": 0.013, "abbe_number": 18, "onset_of_direct_absorption_at_1_per_μm_eV": 3.09, "onset_above_band_gap_eV": 0.0, "onset_of_direct_absorption_at_10_per_μm_eV": 4.54, "direct_absorption_at_589_nm_per_μm": 0, "efficiency_of_an_ideal_solar_cell_0.5_μm_thick_by_direct_absorption_percent": 3.4}, "ground_state": {"method": "r²SCAN", "program": "dft", "energy_above_hull_meV_per_atom": 11, "magnetic_order": "none"}, "notes_on_the_results": {"notes": ["Every transition is moved up by 0.65 eV, which without the coupling would make the least direct gap 4.07 eV, as in HSE06. The coupling narrows r²SCAN's least direct gap by 0.98 eV, to 2.43 eV, which the shift makes 3.09 eV. It narrows r²SCAN's band gap by 0.98 eV, and the same change turns the 4.07 eV in HSE06 into 3.09 eV.", "The polarisations' onsets lie close together: their spread, from where one reaches 1 per μm to where all do, is 0.02 eV.", "Up to 10 eV, the mean ε₂, smoothed by 0.1 eV, has peaks of 2.1 at 6.1 eV and 1.5 at 7.7 eV.", "Sunlight (AM1.5G) offers 1.4 mA/cm² above the band gap of 3.09 eV, of which a film 500 nm thick on a mirror, with no reflection at its front, absorbs 1.3. With only the radiative loss of a perfect absorber with that gap, a film's efficiency would be 3.4%.", "Without the coupling, by the same functional and shift, absorption would reach 1 per μm at 4.07 eV, which is at its band gap of 4.07 eV; the spread between polarisations would be 0.19 eV; the index at 589 nm would be 1.70; the Abbe number would be 27.0; a film's efficiency would be 0.0%."]}, "run_times": {"this_property": ["HSE06 single point with band energies (17 atoms, 25 k-points, bands at 5 k-points): 29 s on 16 vCPUs (Intel Xeon Platinum 8488C).", "r²SCAN+SOC single point with band energies (17 atoms, 25 k-points, with a search for the band edges over many further k-points): 13 s on 16 vCPUs (Intel Xeon).", "r²SCAN+SOC single point with independent-particle optics (17 atoms, 49 k-points, 3,136-point k-mesh for the optics, 296 bands): 14 min on 16 vCPUs (Intel Xeon).", "r²SCAN single point with independent-particle optics (17 atoms, 49 k-points, 3,136-point k-mesh for the optics, 148 bands): 98 s on 16 vCPUs (Intel Xeon).", "r²SCAN single point with independent-particle optics (17 atoms, 49 k-points, 148 bands, k·p interpolation between the k-points): 53 s on 4 vCPUs (Intel Xeon).", "Together these used 4.4 vCPU-hours."]}}